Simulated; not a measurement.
{"formula": "YAl3N4", "space_group": "Cm", "property": "Seebeck coefficient against doping and temperature", "of": {"carriers": "electrons"}, "method": {"name": "Boltzmann equation at a constant relaxation time, on r²SCAN's bands with spin–orbit coupling", "program": "The DFT code and BoltzTraP2 26.3.1"}, "notes": ["BoltzTraP2 interpolated the bands from 273 k-points that symmetry leaves distinct, and misses further points near the edges by about 1 meV.", "Each mass is that of one parabolic band with as many electrons and the same conductivity or Seebeck coefficient.", "The values without an axis are for grains of all orientations side by side. In so low a symmetry the axes are the conductivity's principal ones, which are found anew at each doping and temperature.", "While one sign of carrier conducts, the coefficient depends on how the relaxation time changes with energy, and not on its length. The second set of values has scattering in proportion to the density of states, which in doped crystals missed measurements by more, nearly always falling short, and sometimes had the wrong sign.", "The highest power factor is sought among the dopings of 10¹⁷ to 10²¹ per cm³ that give the coefficient the carriers' own sign, and leave the Fermi level within 0.5 eV of the gap.", "Doping only moves the Fermi level in the static crystal's bands, which is crude at 10²¹ per cm³. Phonon drag and polarons are left out, and whether the crystal can be so doped or so heated isn't calculated.", "The remaining notes are on the crystal's structure and ground state.", "The gap in r²SCAN is typically 20 to 30% too narrow, by our tests."], "caution": "Some of these results are doubtful; see the notes after them.", "values": {"net_doping_per_cm3": [1e+18, 1e+19, 1e+20, 1e+21], "seebeck_coefficient_microvolt_per_K": {"300 K": [-335, -153, -42, null], "600 K": [-425, -233, -82, null], "900 K": [-480, -285, -116, null]}, "seebeck_coefficient_with_scattering_by_density_of_states_microvolt_per_K": {"300 K": [-285, -114, -22, null], "600 K": [-374, -185, -46, null], "900 K": [-425, -232, -70, null]}, "seebeck_coefficient_by_axis_microvolt_per_K": {"best conducting": {"300 K": [-335, -153, -43, null], "600 K": [-426, -234, -82, null], "900 K": [-480, -286, -117, null]}, "second": {"300 K": [-335, -154, -43, null], "600 K": [-426, -234, -83, null], "900 K": [-481, -287, -118, null]}, "third": {"300 K": [-334, -152, -41, null], "600 K": [-424, -231, -79, null], "900 K": [-476, -282, -112, null]}}, "conductivity_over_relaxation_time_1e18_per_ohm_m_s": {"300 K": [0.095, 0.93, 8.2, null], "600 K": [0.091, 0.89, 8.1, null], "900 K": [0.086, 0.85, 7.8, null]}, "conductivity_over_relaxation_time_by_axis_1e18_per_ohm_m_s": {"best conducting": {"300 K": [0.1, 1.0, 9.0, null], "600 K": [0.098, 0.97, 8.8, null], "900 K": [0.094, 0.93, 8.5, null]}, "second": {"300 K": [0.1, 0.99, 8.9, null], "600 K": [0.097, 0.95, 8.7, null], "900 K": [0.093, 0.92, 8.5, null]}, "third": {"300 K": [0.081, 0.8, 6.9, null], "600 K": [0.077, 0.76, 6.7, null], "900 K": [0.072, 0.72, 6.4, null]}}, "fermi_level_above_the_conduction_band_bottom_eV": {"300 K": [-0.03, 0.05, 0.25, null], "600 K": [-0.12, 0.01, 0.24, null], "900 K": [-0.24, -0.05, 0.22, null]}, "conductivity_mass_in_electron_masses": {"300 K": [0.3, 0.3, 0.34, null], "600 K": [0.31, 0.32, 0.35, null], "900 K": [0.33, 0.33, 0.36, null]}, "seebeck_mass_in_electron_masses": {"300 K": [0.29, 0.29, 0.3, null], "600 K": [0.29, 0.3, 0.31, null], "900 K": [0.3, 0.3, 0.31, null]}, "highest_power_factor_over_relaxation_time_1e10_W_per_m_K2_s": {"300 K": 2.2, "600 K": 6.0, "900 K": 11}, "doping_at_that_power_factor_per_cm3": {"300 K": 1e+19, "600 K": 4e+19, "900 K": 7e+19}, "seebeck_coefficient_at_that_power_factor_microvolt_per_K": {"300 K": -132, "600 K": -135, "900 K": -140}, "gap_of_these_bands_eV": 2.98}, "structure": {"cell": {"a": 11.845, "b": 3.27, "c": 5.734, "beta": 118.32}, "sites": [["Y", "2a", 0, 0, 0], ["Al", "2a", 0.236, 0, 0.8851], ["Al", "2a", 0.4981, 0, 0.4855], ["Al", "2a", 0.7509, 0, 0.4139], ["N", "2a", 0.0531, 0, 0.6809], ["N", "2a", 0.3038, 0, 0.2897], ["N", "2a", 0.5733, 0, 0.2668], ["N", "2a", 0.7878, 0, 0.784]], "relaxed_in": "r²SCAN", "starting_structure": "an ordered model of a disordered alloy, made by putting other elements into a structure from the Materials Project or the Crystallography Open Database and relaxing it with the learned potential PET-OMat"}, "ground_state": {"method": "r²SCAN", "program": "dft", "energy_above_hull_meV_per_atom": 276, "magnetic_order": "none"}, "notes_on_the_results": {"notes": ["The bands have a gap of 2.98 eV, against a gap of 2.99 eV without spin–orbit coupling.", "Within 0.3 eV of their bottom, the conduction bands have minima at Γ (one valley).", "A null Seebeck coefficient at one doping is where the Fermi level would lie over 0.5 eV beyond the gap, which wasn't calculated."], "on_the_method": {"known_error": "In our only tests with gaps over 1 eV in r²SCAN, on three oxides and TiCoSb, whose gaps reach 2.2 eV, it fell short of all 14 measured coefficients, typically by a third."}}, "run_times": {"this_property": ["r²SCAN+SOC single point with band energies, 3 runs (8 atoms, 96 k-points): from 7 s (bands at 42 k-points) to 12 s (bands at 159 k-points) on 16 vCPUs (AMD EPYC), summing to 29 s.", "BoltzTraP2, band interpolation and Boltzmann transport (8 atoms, 14 bands, 273 irreducible k-points): 16 s on 4 vCPUs (AMD EPYC).", "BoltzTraP2, band interpolation and search for valleys (8 atoms, 14 bands, 273 irreducible k-points): 7 s on 4 vCPUs (AMD EPYC).", "Together these used 9.3 vCPU-minutes."]}}